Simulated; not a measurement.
{"property": "adsorption energy beyond DFT", "adsorbate": "H2S", "adsorbate_name": "hydrogen sulfide", "adsorbate_formula": "H2S", "surface": "bare NiSi(010), in the setting Pnma, whose b is the shortest axis", "series": ["Adsorption of the hydrides of Si, P, S and Cl on bare NiSi(010), in the setting Pnma, whose b is the shortest axis, changing the element", "Adsorption of the hydrides of group 16 on bare NiSi(010), in the setting Pnma, whose b is the shortest axis, changing the element", "Adsorption of H2S and the thiols, RSH, on bare NiSi(010), in the setting Pnma, whose b is the shortest axis, changing the group R", "Adsorption of H2S on bare silicides and aluminides, changing the compound"], "definition": "The energy of the slab with one adsorbate, less those of the relaxed clean slab and the free adsorbate, so that a negative one means binding. It has no zero-point, thermal or spin–orbit term.", "slab": "The slab was cut from the bulk crystal, with 5 atomic layers. The lowest 2 are held at the bulk's places. Its cell has 40 Ni and 40 Si, and one adsorbate on one side, which is 0.89 per nm².", "structures": "A value beyond DFT is from single points on r²SCAN+rVV10's lattice and structures, and not at its own minimum. The structure with the adsorbate is the lowest found in which it stays whole, from poses that learned potentials proposed. Its S is bonded to 2 Ni of the surface. Within the slab 2 Ni–Si and 1 Si–Si bonds opened and 1 Ni–Si and 3 Si–Si bonds formed.", "methods": {"RPA": "Exact exchange and the RPA's correlation on PBEsol's orbitals, with PAW, cutoffs of 570 eV for the orbitals and 200 eV for the response, and the DFT code's own corrections for that cutoff and for the mesh. It takes the whole slab, without spin, in a cell 22 Å high, with a shifted 2×2 mesh, and the free adsorbate in a box. The slab has Fermi–Dirac smearing of 0.1 eV.", "the functionals": "Plane-wave PAW DFT, with a dipole correction and Gaussian smearing of 0.2 eV, extrapolated to none. r²SCAN+rVV10 relaxed the slabs at a cutoff of 570 eV with a shifted 2×2 mesh, and their energies are single points with a shifted 3×3 mesh. rev-vdW-DF2, vdW-DF2 and RPBE each relaxed the lowest structure and its references again, with no search of its own (so a looser form may be lower in it) and with the slab scaled to its own lattice, at 510 eV (570 for vdW-DF2). The free adsorbate is in a box, at Γ with 0.01 eV of smearing. The DFT code's cutoffs are the middle of a smooth edge, and its single points have its search for lower electronic states. The slab's runs have no spin."}, "known_errors": {"beyond DFT": "This sort of face and adsorbate is unchecked against measurements. In tests of convergence alone, a finer mesh or a higher response cutoff moved the RPA by 0.01 eV (1%) on average.", "the functionals": "This sort of face wasn't checked against measurements. On others r²SCAN+rVV10 mostly bound small adsorbates too strongly, with mean errors of 23% for atoms, radicals and CO on bare metals, 31% for other molecules there and 41% on bare conducting compounds. Against the RPA on its own structures, on Cu, Ru, Mo and TiN, r²SCAN+rVV10 bound molecules more strongly by 0.42 eV on average (44%, in 38 cases), and atoms and radicals by 0.45 eV (12%, in 17). rev-vdW-DF2 did so by 21% and 13%. In 70 random cases, two searches that were at least as thorough as this one differed by over 0.05 eV in five (by up to 1.2 eV, or about 50%), and in a sixth only one of them found a minimum with the molecule whole. So a lower structure is missed in a few per cent or more. In 25 cases, 1.3 to 2 times the area moved the energy by 0.02 eV on average (1%), and 0.19 at most. On ten metallic faces two more held layers moved CO's and O's energies by 0.06 eV on average (2%), and by 0.13 at most."}, "notes": ["This five-layer slab takes a (1×2) distortion of up to 0.5 Å, which is calculated and not a measured one, and an adsorbate can change it.", "The energies here count from a higher, metastable form.", "In r²SCAN+rVV10 the search also met a lower product of a reaction, so the whole adsorbate is at best metastable."], "adsorption_energy_eV": {"RPA": -0.67, "r²SCAN+rVV10": -1.12, "vdW-DF2": -0.12, "RPBE": -0.41}, "agreement": "All the methods agree on the sign.", "structure": {"about": "In Å, from the slab's nearest atom, with z along the outward normal.", "cell_ang": [[10.179, 0.0, 0.0], [0.0, 11.095, 0.0], [0.0, 0.0, 24.0]], "adsorbate": ["S -1.11 -0.88 1.64", "H -0.67 -2.00 2.26", "H -1.25 -0.18 2.79"], "nearest_atoms_of_the_slab": ["Ni 0.00 0.00 0.00", "Ni -2.72 -1.00 0.16", "Si -1.66 -0.06 -1.66", "Si -3.80 -3.00 0.65", "Si -3.40 1.26 -0.10", "Si -0.75 2.37 -0.07", "Si 0.77 -1.87 -1.40", "Ni 2.43 -1.01 -0.14", "Si 1.87 1.26 -0.08", "Ni -2.54 -3.46 -1.49", "Ni 0.08 -4.11 -1.51"]}, "run_times": ["the RPA on PBEsol's orbitals, in the DFT code (83 atoms): 207 s on one H100.", "the RPA on PBEsol's orbitals, in the DFT code, 2 runs (3 to 80 atoms): 19 to 190 s each on one H200."]}